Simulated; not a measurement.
{"formula": "CrMn2Ni", "space_group": "P4/mmm", "property": "electric field gradients and quadrupole couplings", "method": {"name": "r²SCAN", "program": "our DFT code", "known_error": "In our tests on 74 crystals, none a known magnet or with a U, 83 quadrupole couplings lay typically 10% from the measured ones, but small ones can be far off, and in four salts with nearly degenerate d orbitals Fe's Mössbauer splittings were mostly 1.6 to 3 times too large."}, "notes": ["The gradients are for atoms at rest. Vzz is the tensor's principal value of largest size. A coupling is the size of eQVzz/h, for the isotope's tabulated quadrupole moment Q (Stone, IAEA, INDC(NDS)-0833, 2021).", "The gradient at Ni is less sure than the known error says. In our repeats of gradients over 0.3 × 10²¹ V/m² that passed our other checks, our DFT code's and VASP's sizes differed by over a quarter at 17 of 48 sites of Ni and 12 of 44 of Ir, against 4% of all others.", "The gradients are those of the magnetic state, whose order, uneven filling of the orbitals or slight distortion can give a site a gradient or an asymmetry that the structure's symmetry forbids. Where it makes a site's atoms differ, the largest is given. An NQR line leaves out the hyperfine field of that order, which would split it.", "The remaining notes are on the crystal's structure and ground state.", "r²SCAN can give a metal moments that are too large, or that the real one lacks, and can choose the wrong order.", "r²SCAN's large moments on Mn made several metals' volumes over 5% too large in our tests."], "caution": "Some of these results are doubtful; see the notes after them.", "structure": {"cell": {"a": 3.001, "c": 5.807}, "sites": [["Cr", "1a", 0, 0, 0], ["Mn", "2h", 0.5, 0.5, 0.259], ["Ni", "1b", 0, 0, 0.5]], "relaxed_in": "r²SCAN", "starting_structure": "a calculated one from the Alexandria database"}, "values": {"sites": {"Cr": {"Vzz_1e21_V_per_m2": 0.39, "asymmetry": 0.0, "isotope": "53Cr", "quadrupole_coupling_size_MHz": 1.42, "highest_NQR_line_MHz": 0.712}, "Mn": {"Vzz_1e21_V_per_m2": -0.63, "asymmetry": 0.0, "Vzz_axis": "along c (towards a neighbouring Mn)", "isotope": "55Mn", "quadrupole_coupling_size_MHz": 5.06, "highest_NQR_line_MHz": 1.52}, "Ni": {"Vzz_1e21_V_per_m2": 2.13, "asymmetry": 0.0, "isotope": "61Ni", "quadrupole_coupling_size_MHz": 8.34, "highest_NQR_line_MHz": 4.17}}}, "ground_state": {"method": "r²SCAN", "program": "our DFT code", "energy_above_hull_meV_per_atom": 0, "magnetic_order": "ferrimagnetic"}, "notes_on_the_results": {"notes": ["By Löwdin's projections, Mn's d orbitals hold 5.59 electrons, and dxy + dx²−y² − (dxz + dyz)/2 − dz² is 0.00, with z along the axis of Vzz. These counts move charge from anions to cations, so they compare only between sites with like neighbours, and to about 0.03 electron. A positive imbalance makes Vzz more positive, but uneven p orbitals, which aren't counted, often outweigh it.", "At Cr and Ni, a coarser mesh of k-points may change the gradient by up to a quarter, or by 0.04 × 10²¹ V/m² where it is small."]}, "run_times": {"this_property": ["Our DFT code, r²SCAN single point with electric field gradients, 2 runs (4 atoms, spin-polarised): 40 s (7,220 k-points) and 91 s (18,772 k-points) on 16 vCPUs (Intel Xeon).", "Our DFT code, r²SCAN single point (4 atoms, 3,872 k-points, spin-polarised): 2.9 min on 4 vCPUs (Intel Xeon).", "Together these used 46 vCPU-minutes."]}}